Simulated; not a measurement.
{"fragment": "Zr(N(CH3)2)4", "formula": "ZrC8H24N4", "face": "D0₂₃-ZrAl₃(110)", "about": "Part of a network of reactions for the thermal atomic layer deposition of ZrAl3 on itself. The slab was cut from the crystal at rev-vdW-DF2's lattice (a = 4.007, c = 17.296 Å), and is 8.6 Å thick, with its lowest 57% of atoms held and Al outermost. In rev-vdW-DF2 it had the lowest surface energy of 26 endings of 5 low-index faces that aren't polar, each in its smallest cell, at chemical potentials midway between those of the film's equilibria with its two neighbouring solids. In rev-vdW-DF2's tests of this slab with Cl, CO and an adatom, a finer k-mesh than the energies' moved an energy of adsorption by up to 0.03 eV (1.9%), a wider cell (where the site was the same) by 0.01 eV (0.7%), and more held layers by 0.05 eV (3.6%), where the percentages are of those energies' mean size. The film is taken to be this form of the crystal, though it may grow in another, or be amorphous.", "method": "Plane-wave PAW DFT. rev-vdW-DF2 made the structures and vibrations, from starts that learned potentials proposed, and r²SCAN+rVV10, optB88-vdW and RPBE are single points on those structures. optB88-vdW is close kin to rev-vdW-DF2, so their agreement shows little, and RPBE has no dispersion, so it binds large fragments too weakly. A star marks what is adsorbed. Each fragment is alone in its cell on a clean face, where a film that grows is crowded and rough. Energies are electronic, with no zero-point energy unless they say so. The slab is Al110Zr30, with its lowest 80 atoms held, in a cell of 2.45 nm² by 27.5 Å, with a dipole correction. Its k-mesh is 2×2 shifted for structures and 2×2 shifted for energies, which are extrapolated from a Gaussian smearing of 0.2 eV. Each energy had a search for lower electronic states. rev-vdW-DF2's also tested for a magnet, and the other methods have spin only where it found one. Free molecules and solids were relaxed in rev-vdW-DF2 too, in cells and meshes of their own, and each method has one cutoff for them and the slab. Atoms count as bonded within 1.22 times the sum of their covalent radii plus 0.1 Å, and hollows of different stacking aren't told apart. Wavenumbers are with the slab held still, so by the reduced mass the stretch of a bond to one of its atoms is too low, by up to about half where that atom is much the lighter.", "search": "The learned potential PET-MAD relaxed 112 starts, which were made by bringing the free molecule down onto the face, and as that could put its centre on the slab, 72 more that were docked. It then tried 96 changes to the lowest. Another learned potential relaxed 144 more starts. DFT relaxed 4 of the proposed structures.", "known_errors": ["Against 9 binding energies of H, O and small molecules on Ru, Rh and Ir, derived from measurements, the mean absolute error was 0.33 eV (29% of the mean size) in rev-vdW-DF2, 0.49 (43%) in r²SCAN+rVV10, 0.33 (29%) in optB88-vdW and 0.29 (25%) in RPBE. In rev-vdW-DF2, all of them were too strong. RPBE's error is mostly that of NH₃ and two alkanes, which it binds too weakly or not at all. In rev-vdW-DF2, 7 differences between them of over 0.2 eV (0.61 on average) were 25% off, and 100% had the right sign. So rev-vdW-DF2 missed our pass mark (0.2 eV and 25%, with differences under 50% off and 85% right in sign). Trends between faces are barely tested. No measured case had a halogen, a precursor or a large ligand, or was on Mo or a compound.", "In all 26 whole reactions that were checked against tabulated enthalpies (of metal halides, carbonyls and RuO₄), all four methods put the way from the gaseous precursor to the film too far uphill, by a mean 1.6 to 1.9 eV a molecule (47% to 57% of the mean size). Their spread doesn't show this error, and how it's shared among the steps is unknown.", "A random 75 early fragments were searched again, about three times as hard and from another seed. In rev-vdW-DF2 that found a state over 0.1 eV lower (3% of a mean formation energy) in 6 of them, by at most 0.8 eV. The larger ones among them had had about 50 to 65 starts on PET-MAD, where later ones have 112."], "adsorption_energy_eV": {"reaction": "Zr(N(CH3)2)4(g) → Zr(N(CH3)2)4*", "rev-vdW-DF2": -2.56, "r²SCAN+rVV10": -2.82, "optB88-vdW": -2.67, "RPBE": -0.17, "range": "2.65 eV, 129% of their mean size (0.26 eV without RPBE)", "signs": "agree"}, "formation_energy_eV": {"reaction": "Zr(solid) + 8 CH4(g) + 4 NH3(g) → Zr(N(CH3)2)4* + 10 H2(g)", "rev-vdW-DF2": 3.31, "r²SCAN+rVV10": 3.94, "optB88-vdW": 2.84, "RPBE": 7.45, "range": "4.61 eV, 105% of their mean size (1.10 eV without RPBE)", "signs": "agree"}, "desorption": {"about": "Whole, by detailed balance with an ideal gas, assuming that every collision sticks with no barrier, on 15 sites a nm². It may react sooner. The adsorbate's atoms vibrate harmonically on a rigid slab, with imaginary modes and those under 50 cm⁻¹ raised to that, which understates the entropy of what is loosely bound.", "°C": [200, 300, 400], "rev-vdW-DF2_zero_point_change_on_adsorbing_eV": 0.15, "free_energy_of_adsorption_at_10_Pa_eV": {"rev-vdW-DF2": [-0.59, -0.2, 0.19], "r²SCAN+rVV10": [-0.84, -0.45, -0.06], "optB88-vdW": [-0.7, -0.31, 0.08]}, "log10_rate_constant_per_s": {"rev-vdW-DF2": [-2.6, 1.9, 5.0], "r²SCAN+rVV10": [-5.3, -0.3, 3.2], "optB88-vdW": [-3.8, 0.9, 4.2], "range": [2.7, 2.2, 1.8]}, "unbound_at_this_structure_or_too_weakly_bound_for_a_rate_in": ["RPBE"]}, "in_rev-vdW-DF2": {"bonded": "Zr to 4 Al and 1 Zr; N to 1 Al (×2)", "bonds_to_the_slab_Å": {"Zr1–Al(s)": [3.18, 3.23, 3.35, 3.42], "Zr1–Zr(s)": [3.4], "N15–Al(s)": [1.96], "N24–Al(s)": [1.97]}, "own_bonds_Å": {"Zr1–N6": 2.07, "C2–N6": 1.45, "N6–C7": 1.46, "Zr1–N15": 2.48, "C11–N15": 1.47, "N15–C16": 1.48, "Zr1–N24": 2.43, "C20–N24": 1.48, "N24–C25": 1.47, "Zr1–N33": 2.07, "C29–N33": 1.45, "N33–C34": 1.46}, "bader_charge_e": -0.75, "bader_charges_e": {"Zr1": 1.97, "C2": 0.34, "N6": -1.15, "C7": 0.33, "C11": 0.31, "N15": -1.37, "C16": 0.3, "C20": 0.29, "N24": -1.37, "C25": 0.31, "C29": 0.33, "N33": -1.15, "C34": 0.32}, "work_function_eV": {"clean": 4.21, "with_it": 3.65}, "d_band_centre_of_the_bonded_atoms_when_clean_eV": 1.24, "largest_move_of_a_slab_atom_Å": 0.26, "wavenumbers_cm-1": "42 51 58 60 65 107 117 119 126 139 148 157 178 191 200 207 216 238 238 245 252 267 275 285 293 304 308 316 324 332 337 358 383 415 428 479 484 512 517 886 890 919 928 1016 1016 1038 1040 1056 1059 1070 1073 1084 1086 1106 1108 1121 1124 1126 1126 1191 1192 1225 1225 1378 1380 1381 1382 1400 1403 1405 1408 1409 1410 1411 1416 1422 1426 1431 1436 1437 1442 1443 1446 1452 1452 1463 1464 2844 2845 2855 2857 2863 2866 2875 2878 2880 2882 2902 2904 2907 2919 2944 2944 2962 2969 2973 2980 2988 2989 3010 3012", "poses_and_their_eV_above_it_on_the_structures_mesh": [["Zr to 4 Al and 1 Zr; N to 1 Al (×2)", 0.0], ["Zr to 3 Al and 1 Zr; N to 1 Al (×3)", 0.0], ["Zr to 4 Al and 1 Zr; N to 1 Al (×3)", 0.07], ["Zr to 3 Al and 1 Zr; N to 1 Al (×3)", 0.08]], "structure_Å": "Zr1 0.00 0.00 1.95; C2 -3.03 0.63 3.03; H3 -3.79 -0.17 3.16; H4 -3.22 1.40 3.81; H5 -3.19 1.09 2.05; N6 -1.69 0.08 3.14; C7 -1.49 -0.46 4.49; H8 -2.28 -1.19 4.74; H9 -0.52 -0.97 4.58; H10 -1.53 0.35 5.25; C11 1.09 -3.11 2.81; H12 2.04 -2.82 2.36; H13 1.01 -4.22 2.77; H14 1.11 -2.82 3.88; N15 -0.04 -2.47 2.12; C16 -1.27 -3.08 2.67; H17 -2.18 -2.58 2.29; H18 -1.34 -4.16 2.40; H19 -1.27 -3.02 3.77; C20 1.26 3.06 2.36; H21 1.32 3.04 3.46; H22 2.15 2.55 1.96; H23 1.31 4.12 2.05; N24 0.01 2.43 1.90; C25 -1.09 3.13 2.60; H26 -2.06 2.83 2.20; H27 -1.07 2.90 3.68; H28 -0.99 4.22 2.48; C29 3.11 -0.59 2.80; H30 3.88 0.21 2.81; H31 3.18 -1.12 1.84; H32 3.38 -1.30 3.61; N33 1.78 -0.03 3.00; C34 1.69 0.56 4.33; H35 2.48 1.31 4.48; H36 1.80 -0.21 5.12; H37 0.72 1.06 4.48; Zr(s) -0.09 -0.16 -1.44; Al(s) -2.42 -1.16 -0.06; Al(s) -0.02 -2.64 0.17; Al(s) -0.14 2.53 -0.07; Al(s) 2.33 0.99 -0.36"}, "run_times": ["a search for a fragment's poses with the learned potential PET-MAD (177 atoms): 3,197 s on 16 vCPUs (Intel Xeon).", "relaxations with a learned potential, and not DFT (177 atoms): 53 s on one shared H100.", "rev-vdW-DF2 relaxation of a slab, 5 runs (140 to 177 atoms): 65 to 2,100 s each on 16 vCPUs (AMD EPYC, Intel Xeon).", "rev-vdW-DF2 single point on a slab, with a search for lower electronic states, 4 runs (140 to 177 atoms): 54 to 523 s each on 16 vCPUs (AMD EPYC).", "r²SCAN+rVV10 single point on a slab, with a search for lower electronic states, 2 runs (140 to 177 atoms): 318 to 568 s each on 16 vCPUs (Intel Xeon).", "optB88-vdW single point on a slab, with a search for lower electronic states, 2 runs (140 to 177 atoms): 75 to 87 s each on 16 vCPUs (AMD EPYC, Intel Xeon).", "RPBE single point on a slab, with a search for lower electronic states, 2 runs (140 to 177 atoms): 33 to 74 s each on 16 vCPUs (AMD EPYC).", "rev-vdW-DF2 force constants of an adsorbate by finite differences in the DFT code, 7 runs (177 atoms): 1,040 to 2,852 s each on 16 vCPUs (AMD EPYC, Intel Xeon)."]}